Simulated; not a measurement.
{"formula": "Cs2I4O11", "space_group": "P2_1/c", "property": "point defect", "of": {"defect": "Ba on Cs's site", "site": ["Cs", "4e", 0.1247, 0.2459, 0.0606]}, "method": {"name": "r²SCAN supercell at one k-point, searched from several starting structures in PBEsol, relaxed in VASP, given its energies by single points in our DFT code, corrected for its size, and set against HSE06's band edges", "program": "VASP 6.6.1 for the supercells' structures, with our DFT code for their energies, our DFT code for the band edges and the permittivity, and pydefect 0.10.1 for the correction", "known_error": "Twenty donors' levels were 0.15 eV from measured ones on average, but the seven deeper than 0.1 eV were 0.4 off and the worst 1.4; formation energies were 0.5 eV off for Schottky and Frenkel pairs, nearly all in halides, and a like calculation of neutral oxygen vacancies was 0.8 eV off. All those tests but the oxygen vacancies' had VASP's energies for the supercells, and not our DFT code's. The cells weren't relaxed again in our DFT code, which would usually change the energies only slightly. A capture's relaxation and emission peak are more sensitive to that."}, "notes": ["This Ba has its usual valence at a charge of +1, so at −1 the last electrons may be trapped on the host's atoms beside it. Only the nearest neighbours are listed, so longer bonds may be left out. HSE06 often makes so wide a gap too narrow, by a few tenths of an eV or, in the widest, by over 2 eV, so levels may lie further from one edge or both than is given, and one just inside the true gap may be missed. The edges' error also passes into the formation energies of charged states, and of those with a shallow or localised carrier.", "The remaining notes are on the crystal's structure and ground state.", "The gap in r²SCAN is typically 20 to 30% too narrow, by our tests."], "structure": {"cell": {"a": 12.818, "b": 7.474, "c": 16.241, "beta": 121.85}, "sites": [["Cs", "4e", 0.1247, 0.2459, 0.0606], ["Cs", "4e", 0.37, 0.2474, 0.4288], ["I", "4e", 0.009, 0.5166, 0.2343], ["I", "4e", 0.2324, 0.7207, 0.731], ["I", "4e", 0.27, 0.7232, 0.4953], ["I", "4e", 0.4929, 0.037, 0.738], ["O", "4e", 0.0613, 0.7455, 0.7202], ["O", "4e", 0.0776, 0.5317, 0.8936], ["O", "4e", 0.1074, 0.1147, 0.2501], ["O", "4e", 0.1583, 0.6781, 0.6033], ["O", "4e", 0.1635, 0.548, 0.4208], ["O", "4e", 0.2371, 0.5387, 0.2347], ["O", "4e", 0.3286, 0.7066, 0.9201], ["O", "4e", 0.3867, 0.1142, 0.2433], ["O", "4e", 0.3975, 0.0349, 0.6078], ["O", "4e", 0.3979, 0.5791, 0.5774], ["O", "4e", 0.4109, 0.7452, 0.7521]], "relaxed_in": "r²SCAN", "starting_structure": "a measured one from the Crystallography Open Database"}, "values": {"host_band_gap_eV": 4.33, "stable_charges": [1, -1], "transition_levels": [{"charges": "+1/-1", "above_valence_band_eV": 2.75, "below_conduction_band_eV": 1.58}], "formation_energy_with_fermi_level_at_valence_band_top_eV": {"+1": -0.65, "0": 2.41, "-1": 4.86}, "formation_energy_with_fermi_level_in_mid_gap_eV": 1.52, "growth_for_these_energies": {"chemical_potentials_from_elements_at_0_K_eV": {"Ba": -8.33, "Cs": -4.14}, "in_equilibrium_with": ["solid CsIO₃ from the Materials Project", "solid Ba(IO₃)₂ from the Materials Project"]}, "capture_of_a_carrier": {"charge_before": -1, "captures": "hole", "zero_phonon_line_eV": 2.45, "relaxation_energy_eV": 1.14, "mean_phonon_energy_meV": 40, "huang_rhys_factor": null, "classical_barrier_to_nonradiative_capture_eV": 0.37, "emission_peak_if_radiative_eV": 1.3, "emission_width_at_300_K_eV": 0.63}}, "ground_state": {"method": "r²SCAN", "program": "our DFT code", "energy_above_hull_meV_per_atom": 0, "magnetic_order": "none"}, "notes_on_the_results": {"notes": ["Charges from +1 to −1 were calculated, in a supercell of 136 atoms whose images lie 14.8 Å apart. There, at one mean-value k-point, away from Γ, VASP relaxed 13 defect structures with PBEsol, and then, with r²SCAN, the best at each charge that the defect held. A relaxation stops, often at its first step in the second functional, once it is predicted to gain under 4 meV more in the first or 8 meV in the second, and that gain is counted. One that runs out of steps may have up to 50 meV left. The size correction (after Kumagai and Oba) uses a static permittivity of 9 to 34 by axis. Of two sites it is on the one that is lowest at a charge of +1, by 0.00 eV in PBEsol. Its other charges were started only there, and on another site its levels may differ.", "Aligned by the mean electrostatic potential, HSE06's valence-band top lies 0.59 eV below r²SCAN's, and its conduction-band bottom 0.26 eV above r²SCAN's, whose gap is 3.48 eV with the supercell's settings. These values leave out spin–orbit coupling, which narrows the ground state's gap by 0.07 eV. Unless it is said below, a deep level stays put while those edges move, so its depth changes by that edge's shift.", "The formation energies and levels are from single points in our DFT code with r²SCAN, at the same k-point, on the structures that VASP relaxed: the perfect cell's and the defect's at charges of +1, 0 and −1. The elements' energies are our DFT code's too, as the chemical potentials are. The structures, the spins, the orbitals that decide which states count and the relaxation that follows a capture are VASP's. So are r²SCAN's own gap and band edges above, and the energy by which the perfect crystal traps a carrier, which therefore compares only roughly with the energies here.", "The level (+1/−1) takes more than one electron at once (negative U), and there the charge 0 lies 0.31 eV higher.", "At a charge of +1, it has 9 O at 2.84 to 3.40 Å, where Cs had 10 O at 3.21 to 3.87 Å (of which 1 O is now 4.14 Å away), and lies 0.3 Å off the site. At a charge of −1, it has 8 O at 2.72 to 3.34 Å, where Cs had 10 O at 3.21 to 3.87 Å (of which 2 O are now 3.47 to 4.24 Å away), and lies 0.3 Å off the site, and one O atom has moved 1.1 Å towards the defect's site.", "By these energies the crystal can't form from I₂ and O₂ at 1000 K and 1 bar (−1.06 eV for I and −1.10 eV for O), so the growth that needs the least of those gases is taken, whether or not it is the best.", "At a charge of −1 the defect can capture a hole from the valence-band top, which frees 2.45 eV. The atoms then move, by 11.4 amu^½ Å in mass-weighted distance, and give 1.14 eV to phonons, so the emission peaks at 1.30 eV. Of that relaxation, 0.24 eV is the correction for the cell's size, mostly for the ions' polarisation beyond it. The motion and its forces are only those within the cell. By the forces that set off that motion, the phonons' mean energy is 40 meV, and so the Huang–Rhys factor is 28. That makes the band 0.51 eV wide at half its height in the cold, and 0.63 eV at 300 K. The two states' parabolas cross 0.37 eV up, which is the classical barrier to capture without light. Any error in HSE06's gap passes into these energies. This capture is at the level (0/−1), 2.45 eV above the valence-band top and 1.88 eV below the conduction-band bottom. That isn't among the levels above, since the state at a charge of 0 misses being stable by 0.31 eV where it comes nearest. In that state, with one unpaired electron and 68% of the atoms' spin on one I and one O, it has 9 O at 2.83 to 3.45 Å, where Cs had 10 O at 3.21 to 3.87 Å (of which 1 O is now 4.17 Å away), and lies 0.3 Å off the site. Stiff modes rule the phonons' mean energy, and far softer ones the atoms' motion, so that Huang–Rhys factor can't be trusted. The hole is taken from its band's edge, though by this method it first traps itself in this crystal, by 0.73 eV, which would lower the zero-phonon line by as much. In our tests in GaN, this method's emission peaks were 0.15 to 0.9 eV too low.", "With the Fermi level less than 0.65 eV above the valence-band top its energy is below zero, so it would form until it had pushed the Fermi level back."]}, "run_times": {"this_property": ["Our DFT code, r²SCAN single point (68 atoms, 12 k-points): 31 s on 16 vCPUs (Intel Xeon).", "Our DFT code, HSE06 single point with band energies (68 atoms, 4 k-points, bands at 2 k-points): 6.9 min on 32 vCPUs (Intel Xeon).", "Our DFT code, r²SCAN single point with band energies (68 atoms, 16 k-points, bands at 4 k-points): 35 s on 16 vCPUs (Intel Xeon).", "Our DFT code, r²SCAN DFPT Γ-point phonons, permittivity and Born charges with their ground state (68 atoms, 12 k-points, further k-points of its own for the field's response): 17 min on 16 vCPUs (Intel Xeon).", "pydefect, finite-size charge corrections, 13 runs: 2 to 4 s each on 4 vCPUs (AMD EPYC), summing to 36 s.", "Our DFT code, r²SCAN single point, 4 runs (136 atoms, 1 k-point): from 3.5 min (spin-polarised) to 5.6 min (charged cell) on 4 vCPUs (Intel Xeon), summing to 17 min.", "Its runs, timed or not, include those on the perfect crystal, and any on an element, but not those behind its hull of competing phases."]}}